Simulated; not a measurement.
{"formula": "Y4SiS3", "space_group": "I4/mmm", "property": "optical response and colour of a metal", "method": {"name": "r²SCAN", "program": "dft", "known_error": "In our tests on 21 metals, its reflectance near 633 nm missed the measured one by 4 percentage points in the median, but by 19 to 28 in copper, TiN and AuAl₂, and in an earlier test by 38 in VN."}, "notes": ["The spectrum is that of independent particles, without local fields or spin–orbit coupling. The free electrons' damping isn't calculated, but taken as 0.1 eV. The transitions between bands are smeared by 0.1 eV, and their lifetimes, which would smooth peaks and dips, are left out.", "A reflectance is a flat surface's at normal incidence, and the colour is that of its mirror reflection in daylight. They and ε are means over polarisations. The film is free-standing and has that mean ε, and the sunlight is AM1.5G. The sphere is far smaller than the wavelength, and a value for a range is a mean over photon energy. The dip is the lowest clear local minimum from 390 to 750 nm, and its place is only rough.", "The lowest plasmon is taken as the first energy at which ε₁ rises through zero with an ε₂ under 2, or under 5 if that zero is sharp. The strongest peak of energy loss can lie far higher. Over 8 eV ε₁ often grazes zero, so the plasmon can be many eV wide, and another zero could have counted. Its energy hasn't been tested against measurement."], "values": {"unscreened_plasma_energy_of_free_electrons_eV": 4.57, "least_unscreened_plasma_energy_over_polarisations_eV": 4.04, "polarisation_of_plasmon_and_onset": "across c", "lowest_plasmon_eV": 17.13, "interband_onset_eV": null, "reflectance_percent": {"450 nm": 28, "550 nm": 30, "633 nm": 26, "650 nm": 25}, "permittivity_at_633_nm": {"ε1": 3.2, "ε2": 5.6}, "dip_in_reflectance": {"wavelength_nm": 690, "reflectance_percent": 24}, "interband_ε2": {"0.5 eV": 18, "0.75 eV": 9.3, "1 eV": 4.9, "1.25 eV": 2.8, "1.5 eV": 3.6, "2 eV": 5.7, "3 eV": 6.2, "5 eV": 5.4}, "colour_CIELAB": {"L*": 61, "a*": -2, "b*": 2, "C*": 3}, "sunlight_absorbed_by_an_opaque_piece_percent": 53, "daylight_through_a_10_nm_film_percent": 54, "width_of_hyperbolic_range_eV": 0.0, "absorption_of_a_small_sphere_in_water_um2_per_um3": {"400 to 700 nm": 20, "700 to 1350 nm": 19}, "mean_interband_ε2_from_800_to_2500_nm": 6.3}, "structure": {"cell": {"a": 5.614, "c": 11.264}, "sites": [["Y", "4c", 0, 0.5, 0], ["Y", "4e", 0, 0, 0.247], ["Si", "2a", 0, 0, 0], ["S", "2b", 0, 0, 0.5], ["S", "4d", 0, 0.5, 0.25]], "relaxed_in": "r²SCAN", "starting_structure": "a calculated one from the Materials Project"}, "ground_state": {"method": "r²SCAN", "program": "dft", "energy_above_hull_meV_per_atom": 0, "magnetic_order": "none"}, "notes_on_the_results": {"notes": ["The free electrons' plasma energy is 4.57 eV (4.8 across c and 4.0 along c). The plasmon is given for light polarised across c, where the crystal conducts best. That polarisation's ε₁ first rises through zero at 1.62 eV, but with an ε₂ of 4.8 that is too damped to count as a plasmon. With such a loss a zero counts only if its width is under a fifth of its energy, and this one's width is 1.02 eV. The lowest zero that is sharp, or has little loss, is the plasmon at 17.13 eV.", "Up to 8 eV, the mean ε₂ of the transitions between bands has a local peak of 6.5 at 2.2 eV. For light polarised across c, the ε₂ of the transitions between bands is already over 1 at 0.3 eV, the lowest energy that is looked at, so no onset is given. A clear window, in which it stays under 1 just above the plasmon, is looked for only where the plasmon lies under 5 eV.", "At 633 nm, depending on the polarisation, it reflects 28% across c and 22% along c, a contrast of 6 points.", "Between 0.5 and 5 eV, a small sphere of it in water absorbs with its most prominent peak at 1.38 eV, where its cross-section for each volume is 37 μm² per μm³ and ε is −3.6 + 3.7i for the polarisation that absorbs most. The sphere's plasmon needs ε₁ near −3.5 and a small ε₂."]}, "run_times": {"this_property": ["r²SCAN single point with independent-particle optics (8 atoms, 392 k-points, 71 empty bands): 9.4 min on 4 vCPUs (AMD EPYC)."]}}